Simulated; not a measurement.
{"material": "amorphous In₀.₇Lu₀.₃O₀.₉₁N₀.₃₉ on GaN", "family": "amorphous insulators on GaN and silicon carbide", "design": {"channel": "GaN", "host": "In", "guest": "Lu", "share": 0.3, "nitrogen": 0.3}, "what": "one periodic stack of amorphous In₀.₇Lu₀.₃O₀.₉₁N₀.₃₉ and GaN(0001), with two interfaces", "formula": "Ga120In37Lu16H18N143O54", "method": "Quenched from the melt with the learned potential PET-MAD, and partly relaxed in r²SCAN with the channel's inner planes held. The barriers use this stack's line-up, HSE06 edges for the channel, and dielectric-dependent PBE0 edges for the vibrating glass. The channel is two mirrored halves, whose backs are capped with hydrogen and face each other across a gap.", "check_against_measurements": {"summary": "Barriers for holes were compared with 18 photoemission values from three groups, mostly of simple oxides on GaN. A change of insulator within one group's values was 0.63 eV off, against 1.03 eV for predicting no change, but among the metal oxides alone it was hardly better than predicting no change. Barriers for electrons failed the same check (1.6 eV off, no better than no change), and oxynitrides, the interface's own dipole and the other properties are unchecked.", "properties": {"barrier for holes": {"bar": "missed, with an error in a change of 0.63 eV, where 0.5 was allowed and predicting no change gives 1.03", "least_change_taken_as_resolved": "0.65 eV"}}, "failed": {"barrier for electrons": "an error in a change of 1.63 eV, against a bar of 0.50 and 1.60 for predicting no change"}}, "known_limit": "Against 12 measured cases on GaN and SiC, ten of this method's conduction edges were within about 0.8 eV, as often high as low. MgO's was about 3 eV too low, and that of an oxide of Al and Ti 1.5 eV too high. So a change in the barrier for electrons between insulators was no better than predicting none.", "caveats": ["By our own rule, a cell is partly crystallised if its cations' strongest Bragg peak is over half a perfect crystal's. Glassy ones have 0.15 to 0.4 of it, and some lie between.", "The hybrid's gaps of these glasses can miss those of real films by about 2 eV either way. Silica's is 9.9 eV against a measured 8.9 (Afanas'ev and Stesmans, 2000), and MgO's barriers on GaN are 2.3 eV for holes and 0.1 for electrons, against a measured 1.2 and 2.8 (Supardan and colleagues, 2019)."], "quench_ps": 13.8, "partly_crystallised": false, "strongest_bragg_peak_of_the_cations": 0.282, "barriers_ev": {"electrons": -0.849, "holes": -0.304}, "r2scan_gap_at_one_k_point_ev": 0.064, "largest_force_left_ev_angstrom": 0.109, "structure_from_learned_potential": {"lattice_angstrom": [[9.567, 5.524, 0.0], [-9.567, 5.524, 0.0], [0.0, 0.0, 49.126]], "sites_fractional": [["Ga", 0.9986, 0.5012, 0.5638], ["Ga", 0.162, 0.8333, 0.5708], ["Ga", 0.9977, 0.0024, 0.5717], ["Ga", 0.1676, 0.3364, 0.5721], ["Ga", 0.3369, 0.6684, 0.5693], ["Ga", 0.3325, 0.1683, 0.5718], ["Ga", 0.4972, 0.4983, 0.5697], ["Ga", 0.6666, 0.8296, 0.5688], ["Ga", 0.4956, 0.9973, 0.5692], ["Ga", 0.6651, 0.3305, 0.571], ["Ga", 0.8304, 0.6667, 0.5758], ["Ga", 0.8313, 0.1646, 0.5712], ["N", 0.1669, 0.6684, 0.5578], ["N", 0.3294, 0.9995, 0.558], ["N", 0.1653, 0.1688, 0.559], ["N", 0.3299, 0.4988, 0.5572], ["N", 0.5014, 0.8345, 0.5567], ["N", 0.4985, 0.3307, 0.5577], ["N", 0.6668, 0.6628, 0.5577], ["N", 0.834, 0.0018, 0.5576], ["N", 0.6657, 0.1639, 0.5579], ["N", 0.8318, 0.5019, 0.5584], ["N", 0.995, 0.833, 0.5593], ["N", 0.9982, 0.3324, 0.5585], ["Ga", 0.1685, 0.6688, 0.5173], ["Ga", 0.3328, 0.0005, 0.5181], ["Ga", 0.1665, 0.1665, 0.5188], ["Ga", 0.3329, 0.4993, 0.5179], ["Ga", 0.5009, 0.8338, 0.5175], ["Ga", 0.4993, 0.3326, 0.5182], ["Ga", 0.6673, 0.6658, 0.5183], ["Ga", 0.8339, 0.0003, 0.518], ["Ga", 0.6668, 0.1665, 0.5181], ["Ga", 0.8309, 0.5009, 0.5179], ["Ga", 0.9981, 0.8326, 0.5191], ["Ga", 0.9999, 0.3313, 0.5176], ["N", 0.0, 0.5, 0.5052], ["N", 0.1667, 0.8333, 0.5052], ["N", 0.0, 0.0, 0.5052], ["N", 0.1667, 0.3333, 0.5052], ["N", 0.3333, 0.6667, 0.5052], ["N", 0.3333, 0.1667, 0.5052], ["N", 0.5, 0.5, 0.5052], ["N", 0.6667, 0.8333, 0.5052], ["N", 0.5, 0.0, 0.5052], ["N", 0.6667, 0.3333, 0.5052], ["N", 0.8333, 0.6667, 0.5052], ["N", 0.8333, 0.1667, 0.5052], ["Ga", 0.0, 0.5, 0.4654], ["Ga", 0.1667, 0.8333, 0.4654], ["Ga", 0.0, 0.0, 0.4654], ["Ga", 0.1667, 0.3333, 0.4654], ["Ga", 0.3333, 0.6667, 0.4654], ["Ga", 0.3333, 0.1667, 0.4654], ["Ga", 0.5, 0.5, 0.4654], ["Ga", 0.6667, 0.8333, 0.4654], ["Ga", 0.5, 0.0, 0.4654], ["Ga", 0.6667, 0.3333, 0.4654], ["Ga", 0.8333, 0.6667, 0.4654], ["Ga", 0.8333, 0.1667, 0.4654], ["N", 0.1667, 0.6667, 0.4524], ["N", 0.3333, 1.0, 0.4524], ["N", 0.1667, 0.1667, 0.4524], ["N", 0.3333, 0.5, 0.4524], ["N", 0.5, 0.8333, 0.4524], ["N", 0.5, 0.3333, 0.4524], ["N", 0.6667, 0.6667, 0.4524], ["N", 0.8333, 1.0, 0.4524], ["N", 0.6667, 0.1667, 0.4524], ["N", 0.8333, 0.5, 0.4524], ["N", 0.0, 0.8333, 0.4524], ["N", 1.0, 0.3333, 0.4524], ["Ga", 0.1667, 0.6667, 0.4125], ["Ga", 0.3333, 1.0, 0.4125], ["Ga", 0.1667, 0.1667, 0.4125], ["Ga", 0.3333, 0.5, 0.4125], ["Ga", 0.5, 0.8333, 0.4125], ["Ga", 0.5, 0.3333, 0.4125], ["Ga", 0.6667, 0.6667, 0.4125], ["Ga", 0.8333, 1.0, 0.4125], ["Ga", 0.6667, 0.1667, 0.4125], ["Ga", 0.8333, 0.5, 0.4125], ["Ga", 0.0, 0.8333, 0.4125], ["Ga", 1.0, 0.3333, 0.4125], ["N", 0.0, 0.5, 0.3995], ["N", 0.1667, 0.8333, 0.3995], ["N", 0.0, 0.0, 0.3995], ["N", 0.1667, 0.3333, 0.3995], ["N", 0.3333, 0.6667, 0.3995], ["N", 0.3333, 0.1667, 0.3995], ["N", 0.5, 0.5, 0.3995], ["N", 0.6667, 0.8333, 0.3995], ["N", 0.5, 0.0, 0.3995], ["N", 0.6667, 0.3333, 0.3995], ["N", 0.8333, 0.6667, 0.3995], ["N", 0.8333, 0.1667, 0.3995], ["Ga", 0.0, 0.5, 0.3597], ["Ga", 0.1667, 0.8333, 0.3597], ["Ga", 0.0, 0.0, 0.3597], ["Ga", 0.1667, 0.3333, 0.3597], ["Ga", 0.3333, 0.6667, 0.3597], ["Ga", 0.3333, 0.1667, 0.3597], ["Ga", 0.5, 0.5, 0.3597], ["Ga", 0.6667, 0.8333, 0.3597], ["Ga", 0.5, 0.0, 0.3597], ["Ga", 0.6667, 0.3333, 0.3597], ["Ga", 0.8333, 0.6667, 0.3597], ["Ga", 0.8333, 0.1667, 0.3597], ["N", 0.1667, 0.6667, 0.3466], ["N", 0.3333, 1.0, 0.3466], ["N", 0.1667, 0.1667, 0.3466], ["N", 0.3333, 0.5, 0.3466], ["N", 0.5, 0.8333, 0.3466], ["N", 0.5, 0.3333, 0.3466], ["N", 0.6667, 0.6667, 0.3466], ["N", 0.8333, 1.0, 0.3466], ["N", 0.6667, 0.1667, 0.3466], ["N", 0.8333, 0.5, 0.3466], ["N", 0.0, 0.8333, 0.3466], ["N", 1.0, 0.3333, 0.3466], ["H", 0.3333, 1.0, 0.3259], ["H", 0.1667, 0.1667, 0.3259], ["H", 0.3333, 0.5, 0.3259], ["H", 0.5, 0.8333, 0.3259], ["H", 0.6667, 0.6667, 0.3259], ["H", 0.6667, 0.1667, 0.3259], ["H", 0.8333, 0.5, 0.3259], ["H", 0.0, 0.8333, 0.3259], ["H", 1.0, 0.3333, 0.3259], ["Ga", 0.0, 0.4984, 0.0003], ["Ga", 0.1689, 0.8342, 0.9996], ["Ga", 0.9981, 0.9979, 0.0011], ["Ga", 0.1682, 0.3307, 0.9996], ["Ga", 0.3283, 0.6602, 0.9971], ["Ga", 0.3327, 0.164, 0.9994], ["Ga", 0.5011, 0.5014, 0.9993], ["Ga", 0.6645, 0.8338, 0.9983], ["Ga", 0.4962, 0.995, 0.9993], ["Ga", 0.6669, 0.332, 0.0008], ["Ga", 0.8364, 0.6686, 0.0002], ["Ga", 0.8343, 0.1645, 0.0002], ["N", 0.1676, 0.6662, 0.0131], ["N", 0.3356, 0.0007, 0.0134], ["N", 0.1669, 0.1645, 0.0134], ["N", 0.3338, 0.4988, 0.0126], ["N", 0.4962, 0.8286, 0.012], ["N", 0.4998, 0.3334, 0.0127], ["N", 0.6676, 0.6685, 0.0124], ["N", 0.8308, 0.9969, 0.0131], ["N", 0.665, 0.1629, 0.0127], ["N", 0.8319, 0.4995, 0.0133], ["N", 0.0009, 0.8319, 0.0143], ["N", 0.0007, 0.3304, 0.0134], ["Ga", 0.1675, 0.667, 0.0523], ["Ga", 0.3337, 0.0, 0.0527], ["Ga", 0.1671, 0.1665, 0.0528], ["Ga", 0.3334, 0.5003, 0.0522], ["Ga", 0.499, 0.8321, 0.0519], ["Ga", 0.4997, 0.3334, 0.0524], ["Ga", 0.6668, 0.6672, 0.0522], ["Ga", 0.8328, 0.9991, 0.0528], ["Ga", 0.6663, 0.1657, 0.0525], ["Ga", 0.8335, 0.5003, 0.0528], ["Ga", 0.0005, 0.833, 0.0532], ["Ga", 0.0005, 0.333, 0.0527], ["N", 0.0, 0.5, 0.0659], ["N", 0.1667, 0.8333, 0.0659], ["N", 0.0, 0.0, 0.0659], ["N", 0.1667, 0.3333, 0.0659], ["N", 0.3333, 0.6667, 0.0659], ["N", 0.3333, 0.1667, 0.0659], ["N", 0.5, 0.5, 0.0659], ["N", 0.6667, 0.8333, 0.0659], ["N", 0.5, 0.0, 0.0659], ["N", 0.6667, 0.3333, 0.0659], ["N", 0.8333, 0.6667, 0.0659], ["N", 0.8333, 0.1667, 0.0659], ["Ga", 0.0, 0.5, 0.1057], ["Ga", 0.1667, 0.8333, 0.1057], ["Ga", 0.0, 0.0, 0.1057], ["Ga", 0.1667, 0.3333, 0.1057], ["Ga", 0.3333, 0.6667, 0.1057], ["Ga", 0.3333, 0.1667, 0.1057], ["Ga", 0.5, 0.5, 0.1057], ["Ga", 0.6667, 0.8333, 0.1057], ["Ga", 0.5, 0.0, 0.1057], ["Ga", 0.6667, 0.3333, 0.1057], ["Ga", 0.8333, 0.6667, 0.1057], ["Ga", 0.8333, 0.1667, 0.1057], ["N", 0.1667, 0.6667, 0.1188], ["N", 0.3333, 1.0, 0.1188], ["N", 0.1667, 0.1667, 0.1188], ["N", 0.3333, 0.5, 0.1188], ["N", 0.5, 0.8333, 0.1188], ["N", 0.5, 0.3333, 0.1188], ["N", 0.6667, 0.6667, 0.1188], ["N", 0.8333, 1.0, 0.1188], ["N", 0.6667, 0.1667, 0.1188], ["N", 0.8333, 0.5, 0.1188], ["N", 0.0, 0.8333, 0.1188], ["N", 1.0, 0.3333, 0.1188], ["Ga", 0.1667, 0.6667, 0.1586], ["Ga", 0.3333, 1.0, 0.1586], ["Ga", 0.1667, 0.1667, 0.1586], ["Ga", 0.3333, 0.5, 0.1586], ["Ga", 0.5, 0.8333, 0.1586], ["Ga", 0.5, 0.3333, 0.1586], ["Ga", 0.6667, 0.6667, 0.1586], ["Ga", 0.8333, 1.0, 0.1586], ["Ga", 0.6667, 0.1667, 0.1586], ["Ga", 0.8333, 0.5, 0.1586], ["Ga", 0.0, 0.8333, 0.1586], ["Ga", 1.0, 0.3333, 0.1586], ["N", 0.0, 0.5, 0.1716], ["N", 0.1667, 0.8333, 0.1716], ["N", 0.0, 0.0, 0.1716], ["N", 0.1667, 0.3333, 0.1716], ["N", 0.3333, 0.6667, 0.1716], ["N", 0.3333, 0.1667, 0.1716], ["N", 0.5, 0.5, 0.1716], ["N", 0.6667, 0.8333, 0.1716], ["N", 0.5, 0.0, 0.1716], ["N", 0.6667, 0.3333, 0.1716], ["N", 0.8333, 0.6667, 0.1716], ["N", 0.8333, 0.1667, 0.1716], ["Ga", 0.0, 0.5, 0.2115], ["Ga", 0.1667, 0.8333, 0.2115], ["Ga", 0.0, 0.0, 0.2115], ["Ga", 0.1667, 0.3333, 0.2115], ["Ga", 0.3333, 0.6667, 0.2115], ["Ga", 0.3333, 0.1667, 0.2115], ["Ga", 0.5, 0.5, 0.2115], ["Ga", 0.6667, 0.8333, 0.2115], ["Ga", 0.5, 0.0, 0.2115], ["Ga", 0.6667, 0.3333, 0.2115], ["Ga", 0.8333, 0.6667, 0.2115], ["Ga", 0.8333, 0.1667, 0.2115], ["N", 0.1667, 0.6667, 0.2245], ["N", 0.3333, 1.0, 0.2245], ["N", 0.1667, 0.1667, 0.2245], ["N", 0.3333, 0.5, 0.2245], ["N", 0.5, 0.8333, 0.2245], ["N", 0.5, 0.3333, 0.2245], ["N", 0.6667, 0.6667, 0.2245], ["N", 0.8333, 1.0, 0.2245], ["N", 0.6667, 0.1667, 0.2245], ["N", 0.8333, 0.5, 0.2245], ["N", 0.0, 0.8333, 0.2245], ["N", 1.0, 0.3333, 0.2245], ["H", 0.3333, 1.0, 0.2453], ["H", 0.1667, 0.1667, 0.2453], ["H", 0.3333, 0.5, 0.2453], ["H", 0.5, 0.8333, 0.2453], ["H", 0.6667, 0.6667, 0.2453], ["H", 0.6667, 0.1667, 0.2453], ["H", 0.8333, 0.5, 0.2453], ["H", 0.0, 0.8333, 0.2453], ["H", 1.0, 0.3333, 0.2453], ["O", 0.3493, 0.679, 0.6062], ["Lu", 0.6624, 0.5752, 0.8204], ["In", 0.3255, 0.4767, 0.9348], ["In", 0.1162, 0.5243, 0.8841], ["Lu", 0.4624, 0.8362, 0.741], ["O", 0.4902, 0.5445, 0.6623], ["In", 0.6437, 0.4996, 0.628], ["O", 0.355, 0.8551, 0.909], ["N", 0.7903, 0.7732, 0.8939], ["O", 0.5767, 0.6856, 0.8504], ["O", 0.2672, 0.6639, 0.8575], ["N", 0.8483, 0.1154, 0.7074], ["In", 0.1436, 0.109, 0.764], ["In", 0.3133, 0.8169, 0.6301], ["O", 0.475, 0.4879, 0.6067], ["N", 0.9683, 0.4101, 0.8526], ["Lu", 0.794, 0.3906, 0.8774], ["N", 0.9047, 0.9562, 0.7694], ["In", 0.6535, 0.9802, 0.6259], ["N", 0.1512, 0.0399, 0.7204], ["In", 0.7986, 0.8916, 0.8591], ["O", 0.6052, 0.7433, 0.7386], ["O", 0.4956, 0.822, 0.6993], ["O", 0.6278, 0.4928, 0.7791], ["In", 0.3054, 0.8807, 0.8658], ["O", 0.1617, 0.6448, 0.7952], ["In", 0.3636, 0.1038, 0.7076], ["O", 0.683, 0.8367, 0.6058], ["O", 0.1566, 0.8264, 0.6086], ["O", 0.1403, 0.3943, 0.9102], ["Lu", 0.7756, 0.4232, 0.7744], ["N", 0.9961, 0.4923, 0.9626], ["In", 0.9992, 0.3237, 0.9428], ["In", 0.574, 0.5611, 0.8836], ["N", 0.3804, 0.3541, 0.9025], ["O", 0.92, 0.6532, 0.7525], ["O", 0.3227, 0.1608, 0.6098], ["O", 0.0659, 0.2368, 0.7438], ["In", 0.1624, 0.993, 0.6307], ["O", 0.8307, 0.1578, 0.9627], ["O", 0.6571, 0.9805, 0.7642], ["In", 0.9426, 0.7899, 0.7852], ["O", 0.1593, 0.3535, 0.6099], ["N", 0.3026, 0.0775, 0.8628], ["O", 0.7318, 0.3667, 0.73], ["N", 0.9771, 0.6362, 0.6929], ["In", 0.1912, 0.1661, 0.89], ["In", 0.1537, 0.6778, 0.9423], ["O", 0.5598, 0.5113, 0.7154], ["N", 0.0265, 0.0885, 0.8597], ["O", 0.311, 0.5997, 0.7502], ["O", 0.9983, 0.0176, 0.6106], ["O", 0.8446, 0.6827, 0.9624], ["O", 0.0183, 0.9515, 0.6617], ["N", 0.1511, 0.9654, 0.7938], ["O", 0.1878, 0.2863, 0.6684], ["O", 0.8134, 0.7802, 0.7033], ["In", 0.035, 0.602, 0.8299], ["O", 0.498, 0.9892, 0.9607], ["N", 0.8288, 0.6694, 0.6144], ["O", 0.6483, 0.1918, 0.8633], ["O", 0.8648, 0.5814, 0.8068], ["In", 0.3209, 0.0009, 0.9332], ["N", 0.6406, 0.4497, 0.8575], ["O", 0.8369, 0.1626, 0.6099], ["O", 0.9618, 0.3962, 0.759], ["Lu", 0.5917, 0.7054, 0.6924], ["In", 0.8897, 0.3313, 0.7156], ["In", 0.1275, 0.9988, 0.8357], ["Lu", 0.8623, 0.1738, 0.7737], ["O", 0.5036, 0.0475, 0.7184], ["O", 0.5101, 0.5089, 0.9615], ["In", 0.8464, 0.5086, 0.9398], ["Lu", 0.6346, 0.0288, 0.6895], ["Lu", 0.4888, 0.5362, 0.7572], ["O", 0.5879, 0.3532, 0.6598], ["N", 0.6593, 0.327, 0.6088], ["N", 0.0872, 0.7927, 0.8515], ["N", 0.425, 0.9081, 0.8258], ["O", 0.3227, 0.9882, 0.6551], ["N", 0.0353, 0.564, 0.7106], ["N", 0.1281, 0.9802, 0.9134], ["O", 0.1678, 0.3188, 0.9623], ["O", 0.681, 0.4993, 0.9181], ["O", 0.6982, 0.8912, 0.6605], ["In", 0.9908, 0.7859, 0.8904], ["O", 0.8307, 0.3119, 0.9147], ["In", 0.6228, 0.0943, 0.8263], ["Lu", 0.7802, 0.5673, 0.7181], ["O", 0.5273, 0.6714, 0.7967], ["In", 0.4886, 0.2477, 0.8712], ["In", 0.8029, 0.3217, 0.6342], ["O", 0.6384, 0.123, 0.6523], ["In", 0.0876, 0.5486, 0.67], ["N", 0.7649, 0.0195, 0.8296], ["In", 0.0728, 0.1715, 0.703], ["In", 0.7979, 0.9278, 0.733], ["In", 0.0324, 0.8527, 0.6979], ["In", 0.4813, 0.811, 0.9375], ["O", 0.3119, 0.3314, 0.7686], ["Lu", 0.6675, 0.1646, 0.9396], ["N", 0.0098, 0.6145, 0.9069], ["N", 0.3163, 0.6448, 0.9582], ["In", 0.715, 0.877, 0.7952], ["O", 0.8202, 0.792, 0.82], ["O", 0.284, 0.6604, 0.6569], ["Lu", 0.1721, 0.4086, 0.7711], ["N", 0.9494, 0.3412, 0.6615], ["Lu", 0.4934, 0.3318, 0.9382], ["Lu", 0.0256, 0.211, 0.6377], ["Lu", 0.833, 0.841, 0.6344], ["In", 0.9631, 0.2194, 0.8399], ["In", 0.2829, 0.8774, 0.7944], ["O", 0.666, 0.3254, 0.9627], ["Lu", 0.695, 0.6958, 0.9363], ["In", 0.1155, 0.6351, 0.751], ["O", 0.7309, 0.238, 0.7953], ["N", 0.1696, 0.8536, 0.9618], ["In", 0.4882, 0.1678, 0.6334], ["O", 0.5022, 0.6567, 0.9142], ["O", 0.4842, 0.9858, 0.6076], ["O", 0.5076, 0.1717, 0.915], ["O", 0.0379, 0.262, 0.8004], ["O", 0.6619, 0.8375, 0.9604], ["In", 0.4363, 0.3593, 0.6851], ["Lu", 0.3383, 0.5192, 0.6322], ["In", 0.431, 0.7167, 0.8302], ["O", 0.3373, 0.1642, 0.9621], ["O", 0.2778, 0.8437, 0.7527], ["In", 0.043, 0.951, 0.9521]]}, "structure_after_r2scan": {"lattice_angstrom": [[9.567, 5.524, 0.0], [-9.567, 5.524, 0.0], [0.0, 0.0, 49.126]], "sites_fractional": [["Ga", 0.9998, 0.502, 0.5643], ["Ga", 0.1633, 0.8337, 0.5712], ["Ga", 0.9987, 0.0033, 0.5723], ["Ga", 0.1696, 0.3371, 0.5722], ["Ga", 0.3374, 0.6682, 0.5699], ["Ga", 0.3329, 0.1683, 0.5718], ["Ga", 0.4967, 0.4991, 0.5702], ["Ga", 0.6674, 0.8305, 0.5696], ["Ga", 0.4972, 0.9977, 0.5697], ["Ga", 0.665, 0.3317, 0.5714], ["Ga", 0.8309, 0.6671, 0.5762], ["Ga", 0.833, 0.1656, 0.5713], ["N", 0.168, 0.6691, 0.5578], ["N", 0.3311, 0.9998, 0.558], ["N", 0.1658, 0.1689, 0.5589], ["N", 0.3306, 0.4997, 0.5571], ["N", 0.5021, 0.8345, 0.557], ["N", 0.4986, 0.3319, 0.5578], ["N", 0.6671, 0.6638, 0.558], ["N", 0.835, 0.0022, 0.5577], ["N", 0.6669, 0.1651, 0.558], ["N", 0.8327, 0.5027, 0.5585], ["N", 0.9962, 0.8339, 0.5595], ["N", 0.9999, 0.3335, 0.5584], ["Ga", 0.1686, 0.6689, 0.5176], ["Ga", 0.3331, 0.0005, 0.5184], ["Ga", 0.1666, 0.1666, 0.5189], ["Ga", 0.3331, 0.4996, 0.518], ["Ga", 0.501, 0.8339, 0.5178], ["Ga", 0.4993, 0.3328, 0.5185], ["Ga", 0.6673, 0.666, 0.5187], ["Ga", 0.834, 0.0002, 0.5183], ["Ga", 0.6668, 0.1665, 0.5184], ["Ga", 0.8311, 0.5011, 0.5182], ["Ga", 0.9982, 0.833, 0.5194], ["Ga", 0.0002, 0.3315, 0.5179], ["N", 0.0, 0.5, 0.5052], ["N", 0.1667, 0.8333, 0.5052], ["N", 0.0, 0.0, 0.5052], ["N", 0.1667, 0.3333, 0.5052], ["N", 0.3333, 0.6667, 0.5052], ["N", 0.3333, 0.1667, 0.5052], ["N", 0.5, 0.5, 0.5052], ["N", 0.6667, 0.8333, 0.5052], ["N", 0.5, 0.0, 0.5052], ["N", 0.6667, 0.3333, 0.5052], ["N", 0.8333, 0.6667, 0.5052], ["N", 0.8333, 0.1667, 0.5052], ["Ga", 0.0, 0.5, 0.4654], ["Ga", 0.1667, 0.8333, 0.4654], ["Ga", 0.0, 0.0, 0.4654], ["Ga", 0.1667, 0.3333, 0.4654], ["Ga", 0.3333, 0.6667, 0.4654], ["Ga", 0.3333, 0.1667, 0.4654], ["Ga", 0.5, 0.5, 0.4654], ["Ga", 0.6667, 0.8333, 0.4654], ["Ga", 0.5, 0.0, 0.4654], ["Ga", 0.6667, 0.3333, 0.4654], ["Ga", 0.8333, 0.6667, 0.4654], ["Ga", 0.8333, 0.1667, 0.4654], ["N", 0.1667, 0.6667, 0.4524], ["N", 0.3333, 1.0, 0.4524], ["N", 0.1667, 0.1667, 0.4524], ["N", 0.3333, 0.5, 0.4524], ["N", 0.5, 0.8333, 0.4524], ["N", 0.5, 0.3333, 0.4524], ["N", 0.6667, 0.6667, 0.4524], ["N", 0.8333, 1.0, 0.4524], ["N", 0.6667, 0.1667, 0.4524], ["N", 0.8333, 0.5, 0.4524], ["N", 0.0, 0.8333, 0.4524], ["N", 1.0, 0.3333, 0.4524], ["Ga", 0.1667, 0.6667, 0.4125], ["Ga", 0.3333, 1.0, 0.4125], ["Ga", 0.1667, 0.1667, 0.4125], ["Ga", 0.3333, 0.5, 0.4125], ["Ga", 0.5, 0.8333, 0.4125], ["Ga", 0.5, 0.3333, 0.4125], ["Ga", 0.6667, 0.6667, 0.4125], ["Ga", 0.8333, 1.0, 0.4125], ["Ga", 0.6667, 0.1667, 0.4125], ["Ga", 0.8333, 0.5, 0.4125], ["Ga", 0.0, 0.8333, 0.4125], ["Ga", 1.0, 0.3333, 0.4125], ["N", 0.0, 0.5, 0.3995], ["N", 0.1667, 0.8333, 0.3995], ["N", 0.0, 0.0, 0.3995], ["N", 0.1667, 0.3333, 0.3995], ["N", 0.3333, 0.6667, 0.3995], ["N", 0.3333, 0.1667, 0.3995], ["N", 0.5, 0.5, 0.3995], ["N", 0.6667, 0.8333, 0.3995], ["N", 0.5, 0.0, 0.3995], ["N", 0.6667, 0.3333, 0.3995], ["N", 0.8333, 0.6667, 0.3995], ["N", 0.8333, 0.1667, 0.3995], ["Ga", 0.0, 0.5, 0.3597], ["Ga", 0.1667, 0.8333, 0.3597], ["Ga", 0.0, 0.0, 0.3597], ["Ga", 0.1667, 0.3333, 0.3597], ["Ga", 0.3333, 0.6667, 0.3597], ["Ga", 0.3333, 0.1667, 0.3597], ["Ga", 0.5, 0.5, 0.3597], ["Ga", 0.6667, 0.8333, 0.3597], ["Ga", 0.5, 0.0, 0.3597], ["Ga", 0.6667, 0.3333, 0.3597], ["Ga", 0.8333, 0.6667, 0.3597], ["Ga", 0.8333, 0.1667, 0.3597], ["N", 0.1667, 0.6667, 0.3466], ["N", 0.3333, 1.0, 0.3466], ["N", 0.1667, 0.1667, 0.3466], ["N", 0.3333, 0.5, 0.3466], ["N", 0.5, 0.8333, 0.3466], ["N", 0.5, 0.3333, 0.3466], ["N", 0.6667, 0.6667, 0.3466], ["N", 0.8333, 1.0, 0.3466], ["N", 0.6667, 0.1667, 0.3466], ["N", 0.8333, 0.5, 0.3466], ["N", 0.0, 0.8333, 0.3466], ["N", 1.0, 0.3333, 0.3466], ["H", 0.3333, 1.0, 0.3259], ["H", 0.1667, 0.1667, 0.3259], ["H", 0.3333, 0.5, 0.3259], ["H", 0.5, 0.8333, 0.3259], ["H", 0.6667, 0.6667, 0.3259], ["H", 0.6667, 0.1667, 0.3259], ["H", 0.8333, 0.5, 0.3259], ["H", 0.0, 0.8333, 0.3259], ["H", 1.0, 0.3333, 0.3259], ["Ga", 0.0005, 0.4992, 0.0003], ["Ga", 0.1731, 0.8347, 0.0006], ["Ga", 0.0006, 0.0006, 0.0045], ["Ga", 0.1686, 0.3324, 0.9994], ["Ga", 0.329, 0.6604, 0.9975], ["Ga", 0.3353, 0.1648, 0.9997], ["Ga", 0.5015, 0.5022, 0.9996], ["Ga", 0.6644, 0.8335, 0.9985], ["Ga", 0.4985, 0.9964, 0.9995], ["Ga", 0.6672, 0.3326, 0.0008], ["Ga", 0.8351, 0.6682, 0.0007], ["Ga", 0.8347, 0.1661, 0.9998], ["N", 0.1682, 0.6659, 0.0135], ["N", 0.3378, 0.0019, 0.0138], ["N", 0.1689, 0.1663, 0.0134], ["N", 0.3342, 0.4988, 0.0127], ["N", 0.4973, 0.8295, 0.0122], ["N", 0.5009, 0.3348, 0.0129], ["N", 0.6685, 0.6695, 0.0126], ["N", 0.8316, 0.9981, 0.013], ["N", 0.6665, 0.1642, 0.0127], ["N", 0.8327, 0.5008, 0.0133], ["N", 0.0022, 0.8328, 0.0141], ["N", 0.0011, 0.3309, 0.0132], ["Ga", 0.1676, 0.6665, 0.0526], ["Ga", 0.3345, 0.0005, 0.0529], ["Ga", 0.1682, 0.1681, 0.0532], ["Ga", 0.3335, 0.5005, 0.0523], ["Ga", 0.4988, 0.8323, 0.052], ["Ga", 0.5002, 0.334, 0.0525], ["Ga", 0.6665, 0.6671, 0.0524], ["Ga", 0.8317, 0.9996, 0.0531], ["Ga", 0.6662, 0.1659, 0.0525], ["Ga", 0.8335, 0.5001, 0.0528], ["Ga", 0.0004, 0.8324, 0.0537], ["Ga", 0.0004, 0.3331, 0.0526], ["N", 0.0, 0.5, 0.0659], ["N", 0.1667, 0.8333, 0.0659], ["N", 0.0, 0.0, 0.0659], ["N", 0.1667, 0.3333, 0.0659], ["N", 0.3333, 0.6667, 0.0659], ["N", 0.3333, 0.1667, 0.0659], ["N", 0.5, 0.5, 0.0659], ["N", 0.6667, 0.8333, 0.0659], ["N", 0.5, 0.0, 0.0659], ["N", 0.6667, 0.3333, 0.0659], ["N", 0.8333, 0.6667, 0.0659], ["N", 0.8333, 0.1667, 0.0659], ["Ga", 0.0, 0.5, 0.1057], ["Ga", 0.1667, 0.8333, 0.1057], ["Ga", 0.0, 0.0, 0.1057], ["Ga", 0.1667, 0.3333, 0.1057], ["Ga", 0.3333, 0.6667, 0.1057], ["Ga", 0.3333, 0.1667, 0.1057], ["Ga", 0.5, 0.5, 0.1057], ["Ga", 0.6667, 0.8333, 0.1057], ["Ga", 0.5, 0.0, 0.1057], ["Ga", 0.6667, 0.3333, 0.1057], ["Ga", 0.8333, 0.6667, 0.1057], ["Ga", 0.8333, 0.1667, 0.1057], ["N", 0.1667, 0.6667, 0.1188], ["N", 0.3333, 1.0, 0.1188], ["N", 0.1667, 0.1667, 0.1188], ["N", 0.3333, 0.5, 0.1188], ["N", 0.5, 0.8333, 0.1188], ["N", 0.5, 0.3333, 0.1188], ["N", 0.6667, 0.6667, 0.1188], ["N", 0.8333, 1.0, 0.1188], ["N", 0.6667, 0.1667, 0.1188], ["N", 0.8333, 0.5, 0.1188], ["N", 0.0, 0.8333, 0.1188], ["N", 1.0, 0.3333, 0.1188], ["Ga", 0.1667, 0.6667, 0.1586], ["Ga", 0.3333, 1.0, 0.1586], ["Ga", 0.1667, 0.1667, 0.1586], ["Ga", 0.3333, 0.5, 0.1586], ["Ga", 0.5, 0.8333, 0.1586], ["Ga", 0.5, 0.3333, 0.1586], ["Ga", 0.6667, 0.6667, 0.1586], ["Ga", 0.8333, 1.0, 0.1586], ["Ga", 0.6667, 0.1667, 0.1586], ["Ga", 0.8333, 0.5, 0.1586], ["Ga", 0.0, 0.8333, 0.1586], ["Ga", 1.0, 0.3333, 0.1586], ["N", 0.0, 0.5, 0.1716], ["N", 0.1667, 0.8333, 0.1716], ["N", 0.0, 0.0, 0.1716], ["N", 0.1667, 0.3333, 0.1716], ["N", 0.3333, 0.6667, 0.1716], ["N", 0.3333, 0.1667, 0.1716], ["N", 0.5, 0.5, 0.1716], ["N", 0.6667, 0.8333, 0.1716], ["N", 0.5, 0.0, 0.1716], ["N", 0.6667, 0.3333, 0.1716], ["N", 0.8333, 0.6667, 0.1716], ["N", 0.8333, 0.1667, 0.1716], ["Ga", 0.0, 0.5, 0.2115], ["Ga", 0.1667, 0.8333, 0.2115], ["Ga", 0.0, 0.0, 0.2115], ["Ga", 0.1667, 0.3333, 0.2115], ["Ga", 0.3333, 0.6667, 0.2115], ["Ga", 0.3333, 0.1667, 0.2115], ["Ga", 0.5, 0.5, 0.2115], ["Ga", 0.6667, 0.8333, 0.2115], ["Ga", 0.5, 0.0, 0.2115], ["Ga", 0.6667, 0.3333, 0.2115], ["Ga", 0.8333, 0.6667, 0.2115], ["Ga", 0.8333, 0.1667, 0.2115], ["N", 0.1667, 0.6667, 0.2245], ["N", 0.3333, 1.0, 0.2245], ["N", 0.1667, 0.1667, 0.2245], ["N", 0.3333, 0.5, 0.2245], ["N", 0.5, 0.8333, 0.2245], ["N", 0.5, 0.3333, 0.2245], ["N", 0.6667, 0.6667, 0.2245], ["N", 0.8333, 1.0, 0.2245], ["N", 0.6667, 0.1667, 0.2245], ["N", 0.8333, 0.5, 0.2245], ["N", 0.0, 0.8333, 0.2245], ["N", 1.0, 0.3333, 0.2245], ["H", 0.3333, 1.0, 0.2453], ["H", 0.1667, 0.1667, 0.2453], ["H", 0.3333, 0.5, 0.2453], ["H", 0.5, 0.8333, 0.2453], ["H", 0.6667, 0.6667, 0.2453], ["H", 0.6667, 0.1667, 0.2453], ["H", 0.8333, 0.5, 0.2453], ["H", 0.0, 0.8333, 0.2453], ["H", 1.0, 0.3333, 0.2453], ["O", 0.3451, 0.6757, 0.6066], ["Lu", 0.6638, 0.589, 0.8196], ["In", 0.3246, 0.4801, 0.9349], ["In", 0.1114, 0.5276, 0.8848], ["Lu", 0.4736, 0.8593, 0.7417], ["O", 0.5037, 0.5615, 0.6615], ["In", 0.6383, 0.5007, 0.6287], ["O", 0.3513, 0.8572, 0.9106], ["N", 0.7879, 0.7772, 0.894], ["O", 0.5783, 0.7, 0.8503], ["O", 0.2682, 0.6672, 0.8591], ["N", 0.8586, 0.1347, 0.7087], ["In", 0.148, 0.13, 0.7671], ["In", 0.3172, 0.8178, 0.6308], ["O", 0.4719, 0.4904, 0.6068], ["N", 0.9637, 0.4185, 0.8531], ["Lu", 0.7886, 0.4024, 0.8776], ["N", 0.9097, 0.976, 0.7715], ["In", 0.6613, 0.9883, 0.6268], ["N", 0.1524, 0.0545, 0.7233], ["In", 0.7971, 0.9025, 0.8602], ["O", 0.6136, 0.7624, 0.7388], ["O", 0.5047, 0.8401, 0.6993], ["O", 0.6618, 0.5386, 0.7721], ["In", 0.3047, 0.8849, 0.8677], ["O", 0.1755, 0.6563, 0.7974], ["In", 0.3738, 0.1279, 0.7137], ["O", 0.6864, 0.842, 0.6065], ["O", 0.1585, 0.8248, 0.6087], ["O", 0.1373, 0.3948, 0.91], ["Lu", 0.7896, 0.4359, 0.7773], ["N", 0.996, 0.4947, 0.9627], ["In", 0.9979, 0.3255, 0.9429], ["In", 0.5675, 0.5694, 0.8828], ["N", 0.3794, 0.3611, 0.9036], ["O", 0.9473, 0.6814, 0.756], ["O", 0.3224, 0.1572, 0.6093], ["O", 0.076, 0.2633, 0.7458], ["In", 0.1647, 0.991, 0.6312], ["O", 0.8298, 0.1573, 0.9623], ["O", 0.6603, 0.9937, 0.7666], ["In", 0.9518, 0.8113, 0.7875], ["O", 0.1654, 0.3526, 0.6096], ["N", 0.2961, 0.0799, 0.8666], ["O", 0.7501, 0.3931, 0.7325], ["N", 0.9786, 0.6414, 0.6984], ["In", 0.1842, 0.1774, 0.8928], ["In", 0.1565, 0.6787, 0.9423], ["O", 0.5499, 0.5239, 0.7158], ["N", 0.023, 0.0972, 0.8622], ["O", 0.3152, 0.617, 0.7514], ["O", 0.0006, 0.0182, 0.611], ["O", 0.8489, 0.6928, 0.9624], ["O", 0.0236, 0.9485, 0.6624], ["N", 0.1592, 0.9863, 0.7965], ["O", 0.1978, 0.2994, 0.6694], ["O", 0.8205, 0.7924, 0.7056], ["In", 0.0379, 0.6119, 0.8308], ["O", 0.4996, 0.9921, 0.961], ["N", 0.8263, 0.6681, 0.6146], ["O", 0.6432, 0.2013, 0.8651], ["O", 0.8625, 0.5891, 0.8093], ["In", 0.3189, 0.0067, 0.9342], ["N", 0.6281, 0.4545, 0.8564], ["O", 0.8421, 0.1678, 0.6096], ["O", 0.9679, 0.4104, 0.7638], ["Lu", 0.5999, 0.7226, 0.6924], ["In", 0.9053, 0.3492, 0.7206], ["In", 0.127, 0.0102, 0.8383], ["Lu", 0.8674, 0.1824, 0.7777], ["O", 0.514, 0.0645, 0.7201], ["O", 0.513, 0.5132, 0.9618], ["In", 0.8468, 0.5087, 0.9395], ["Lu", 0.6457, 0.0489, 0.6905], ["Lu", 0.4855, 0.5551, 0.7574], ["O", 0.5687, 0.3479, 0.6592], ["N", 0.6579, 0.3292, 0.609], ["N", 0.0897, 0.8018, 0.8521], ["N", 0.426, 0.9178, 0.8282], ["O", 0.3268, 0.9876, 0.6543], ["N", 0.0488, 0.5779, 0.7129], ["N", 0.1232, 0.9864, 0.9149], ["O", 0.1673, 0.3206, 0.9622], ["O", 0.6834, 0.5005, 0.9172], ["O", 0.7127, 0.9066, 0.6613], ["In", 0.9884, 0.7908, 0.8902], ["O", 0.8307, 0.3193, 0.9147], ["In", 0.6229, 0.1036, 0.8286], ["Lu", 0.7675, 0.5897, 0.7279], ["O", 0.5278, 0.6774, 0.7973], ["In", 0.4821, 0.2554, 0.873], ["In", 0.8083, 0.3289, 0.633], ["O", 0.6468, 0.1338, 0.6523], ["In", 0.0737, 0.5641, 0.6697], ["N", 0.7684, 0.0333, 0.8304], ["In", 0.0823, 0.1912, 0.7056], ["In", 0.8082, 0.9458, 0.7343], ["In", 0.0384, 0.8634, 0.7009], ["In", 0.4813, 0.815, 0.9384], ["O", 0.3185, 0.3529, 0.7722], ["Lu", 0.6667, 0.1675, 0.939], ["N", 0.0112, 0.623, 0.9075], ["N", 0.3176, 0.6464, 0.9587], ["In", 0.7144, 0.8864, 0.7967], ["O", 0.823, 0.8042, 0.8213], ["O", 0.2753, 0.6581, 0.6577], ["Lu", 0.1766, 0.4307, 0.7756], ["N", 0.9659, 0.3582, 0.6579], ["Lu", 0.4948, 0.3364, 0.9386], ["Lu", 0.0318, 0.217, 0.6382], ["Lu", 0.8383, 0.844, 0.6352], ["In", 0.963, 0.2296, 0.8423], ["In", 0.2875, 0.8946, 0.7969], ["O", 0.6676, 0.3284, 0.9628], ["Lu", 0.6908, 0.6961, 0.9357], ["In", 0.132, 0.659, 0.7527], ["O", 0.7313, 0.2479, 0.7976], ["N", 0.1722, 0.8526, 0.9629], ["In", 0.4888, 0.1683, 0.6336], ["O", 0.5009, 0.6628, 0.9144], ["O", 0.4887, 0.9857, 0.6079], ["O", 0.5043, 0.1731, 0.9156], ["O", 0.0473, 0.2688, 0.8034], ["O", 0.6625, 0.8381, 0.9608], ["In", 0.4333, 0.3702, 0.6856], ["Lu", 0.3347, 0.5196, 0.6339], ["In", 0.4267, 0.7239, 0.8305], ["O", 0.3436, 0.1689, 0.9629], ["O", 0.2918, 0.8687, 0.7551], ["In", 0.0227, 0.9106, 0.9522]]}, "definitions": "The barrier for holes is the channel's valence edge less the insulator's, and that for electrons is the insulator's conduction edge less the channel's. By our own rule, the glass's valence edge passes over one filled level for every 20 anions, which in oxides usually puts it 0.2 to 0.7 eV under the highest, and with nitrogen can put it further. Its conduction edge passes over up to as many empty levels that are spread over fewer than ten atoms.", "run_times": ["r²SCAN and HSE06 on the channel's crystal (4 atoms): 11 s on 16 vCPUs (Intel Xeon).", "melt, quench and vibrations of the glass with PET-MAD, 6 runs (115 atoms): 1,849 to 3,394 s each on 4 vCPUs (AMD EPYC).", "r²SCAN relaxation of the glass in the DFT code, 6 runs (115 atoms): 380 to 664 s each on 16 vCPUs (AMD EPYC, Intel Xeon).", "levels of the glass in the DFT code, once with HSE06 and twice with dielectric-dependent PBE0, 6 runs (115 atoms): 629 to 1,023 s each on 16 vCPUs (AMD EPYC, Intel Xeon).", "melt and quench of the insulator on the channel with PET-MAD, 10 runs (298 atoms): 727 to 1,583 s each on 16 vCPUs (AMD EPYC, Intel Xeon).", "r²SCAN relaxation of the stack in the DFT code, 10 runs (388 atoms): 654 to 1,577 s each on 16 vCPUs (AMD EPYC, Intel Xeon)."]}